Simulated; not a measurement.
{"formula": "V4MoCr5", "space_group": "P4/mmm", "property": "relaxed structure and formation energy", "method": {"name": "r²SCAN", "program": "dft", "known_error": "On magnetic metals in our tests, it missed measured formation enthalpies by 0.08 eV per atom and volumes by 2% on average. Its competing phases and elements may have used any of our builds. Put on one zero, their energies agreed within 0.13 meV per atom in nine of ten, but about one magnetic run in fifty ended in another state."}, "notes": ["A learned potential took the relaxation's first steps, and DFT finished it. No distortion of lower symmetry was looked for, except any that an order of spins or orbitals brings, so the crystal may be unstable against one.", "The hull is built from a list of measured and predicted phases of these elements, in the same method. Most of those were relaxed by a learned potential and then loosely by DFT, which in a few left the potential's cell as it was.", "In our tests the cohesive energies of 22 transition metals missed by 0.4 eV per atom on average, and a compound carries its elements' errors in proportion.", "The states at the Fermi level are averaged over about 0.1 eV.", "A label such as V1 counts that element's sites, in the structure's order.", "The formation energy is relative to bcc V, bcc Mo and antiferromagnetic bcc Cr.", "Our list of phases has no other structure of this formula, so none was compared.", "r²SCAN puts the magnetic metals Cr, Fe and Co too low in energy beside many of their compounds, so one that has been made can seem unstable, most of all where that element is among its competing phases. In our tests, the formation energies of CoSb, Co₂P, Zr₂Co, HfCo₂, FeGe, FeSi and Cr₃Si lay about 0.1 to 0.2 eV per atom above measured ones, but those of Pt's alloys with Cr or Fe (CrPt₃, FePt, FePt₃ and Fe₃Pt) lay about as far below.", "r²SCAN can give a metal moments that are too large, or that the real one lacks, and can choose the wrong order."], "structure": {"cell": {"a": 2.961, "c": 14.749}, "sites": [["V", "2g", 0, 0, 0.2028], ["V", "2g", 0, 0, 0.401], ["Mo", "1a", 0, 0, 0], ["Cr", "1d", 0.5, 0.5, 0.5], ["Cr", "2h", 0.5, 0.5, 0.1022], ["Cr", "2h", 0.5, 0.5, 0.3009]], "relaxed_in": "r²SCAN", "before_relaxation": {"source": "a calculated one from the Alexandria database", "space_group": "P4/mmm", "cell": {"a": 2.939, "c": 14.673}, "sites": [["V", "2g", 0, 0, 0.2037], ["V", "2g", 0, 0, 0.4012], ["Mo", "1a", 0, 0, 0], ["Cr", "1d", 0.5, 0.5, 0.5], ["Cr", "2h", 0.5, 0.5, 0.1043], ["Cr", "2h", 0.5, 0.5, 0.302]]}}, "values": {"formation_energy_eV_per_atom": 0.044, "energy_above_hull_meV_per_atom": 80, "cohesive_energy_eV_per_atom": 4.13, "band_gap_eV": 0.0, "states_at_fermi_level_per_eV_per_atom": 0.82, "unenhanced_sommerfeld_coefficient_mJ_per_K2_per_mol_of_atoms": 1.93, "density_g_per_cm3": 7.19, "volume_Å3_per_atom": 12.94, "magnetic_order": "ferrimagnetic", "kind_of_order_is_decided_in_this_method": true, "net_moment_μB_per_formula_unit": 2.75, "dimensions_of_bonding": 3, "is_polar": false, "nearest_neighbours_Å": {"V–Cr": 2.55, "Mo–Cr": 2.58}, "neighbours": {"V1": "8 Cr (4 at 2.55 and 4 at 2.57 Å), 5 V (1 at 2.92 and 4 at 2.96 Å) and 1 Mo at 2.99 Å", "V2": "8 Cr (4 at 2.55 and 4 at 2.56 Å) and 6 V (2 at 2.92 and 4 at 2.96 Å)", "Mo": "8 Cr at 2.58 Å, 4 Mo at 2.96 Å and 2 V at 2.99 Å", "Cr1": "8 V at 2.55 Å and 6 Cr (2 at 2.94 and 4 at 2.96 Å)", "Cr2": "4 V at 2.57 Å, 4 Mo at 2.58 Å and 6 Cr (1 at 2.93, 4 at 2.96 and 1 at 3.02 Å)", "Cr3": "8 V (4 at 2.55 and 4 at 2.56 Å) and 6 Cr (1 at 2.93, 1 at 2.94 and 4 at 2.96 Å)"}, "lowest_mixture_of_other_formulas": [{"formula": "Cr", "share_of_atoms": 0.5}, {"formula": "V14Mo", "space_group": "P-1", "share_of_atoms": 0.3, "formation_energy_eV_per_atom": -0.04, "structure_is_from": "our own calculations"}, {"formula": "V3Mo2", "space_group": "R-3m", "share_of_atoms": 0.2, "formation_energy_eV_per_atom": -0.121, "structure_is_by_analogy": true}], "energy_above_that_mixture_meV_per_atom": 80}, "run_times": {"relaxation_and_ground_state": ["The learned potential PET-OMat, first guess at the structure, which DFT may not use (10 atoms): 9 s on 4 vCPUs (Intel Xeon).", "r²SCAN single point, 2 runs (10 atoms, spin-polarised): 51 s (64 k-points) and 76 s (256 k-points, light settings) on 4 vCPUs (Intel Xeon).", "r²SCAN relaxation, 5 runs (10 atoms, spin-polarised): from 20 s (324 k-points, 6 steps) to 68 s (676 k-points, 4 steps) on 16 vCPUs, summing to 3.4 min.", "r²SCAN single point, 94 runs (10 atoms): from 15 s (288 k-points, light settings) to 1.8 min (288 k-points, spin-polarised, light settings) on 4 vCPUs (Intel Xeon), summing to 84 min.", "r²SCAN single point, 3 runs (20 atoms, spin-polarised, light settings): from 21 s (144 k-points) to 93 s (128 k-points) on 16 vCPUs (Intel Xeon), summing to 2.3 min.", "r²SCAN single point with band energies (10 atoms, 676 k-points, bands at 175 k-points, spin-polarised): 30 s on 16 vCPUs (Intel Xeon).", "Together these used 7.4 vCPU-hours."]}}